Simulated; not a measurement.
{"formula": "Rb8Br4Cl3", "space_group": "C2/m", "property": "a calculation that gave no result", "of": {"calculation": "magnetocrystalline anisotropy", "settings": {"functional": "r2SCAN", "self-consistent": false}}, "method": {"name": "magnetocrystalline anisotropy, for the crystal as relaxed in r²SCAN+rVV10", "program": "dft"}, "notes": ["The remaining notes are on the crystal's structure and ground state.", "r²SCAN+rVV10 can choose the wrong magnetic order, or give one to a crystal that really has none."], "caution": "The crystal's structure or ground state is in some doubt; see the notes after the results.", "structure": {"cell": {"a": 13.466, "b": 13.468, "c": 9.526, "beta": 135}, "sites": [["Rb", "4g", 0, 0.2541, 0], ["Rb", "4h", 0, 0.2478, 0.5], ["Rb", "4i", 0.2518, 0, 0.508], ["Rb", "4i", 0.2522, 0, 0.9958], ["Br", "2a", 0, 0, 0], ["Br", "2d", 0, 0.5, 0.5], ["Br", "4e", 0.25, 0.25, 0], ["Cl", "2b", 0, 0.5, 0], ["Cl", "4f", 0.25, 0.25, 0.5]], "relaxed_in": "r²SCAN+rVV10", "starting_structure": "a calculated one from the Alexandria database"}, "ground_state": {"method": "r²SCAN+rVV10", "program": "dft", "energy_above_hull_meV_per_atom": 32, "magnetic_order": "ferromagnetic", "kind_of_order_is_decided_in_this_method": false}, "notes_on_the_results": {"notes": ["The anisotropy is not settled, since in r²SCAN the moments shrink to 0.02 μB or less, from 0.02 in the ground state.", "The remaining notes are on the crystal's structure and ground state.", "The magnetic order is undecided, since a rougher run with opposed spins, which are slight within the atomic spheres, ended near or below parallel spins and wasn't followed up.", "In r²SCAN+rVV10, a gap as narrow as this crystal's is often half the real one, or less."]}, "run_times": {"this_calculation": ["r²SCAN single point with force-theorem magnetic anisotropy, stopped by an error (15 atoms, 3×3×3 k-mesh, spin-polarised): 85 s on 16 vCPUs (Intel Xeon).", "r²SCAN single point (15 atoms, 3×3×3 k-mesh, spin-polarised): 42 s on 4 vCPUs (Intel Xeon).", "Together these used 25 vCPU-minutes."]}}